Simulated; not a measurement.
{"formula": "TiIrZnAl", "space_group": "F-43m", "property": "electronic permittivity and Born charges", "method": {"name": "HSE06 perturbation theory, with the ions held, on the structure from r²SCAN", "program": "dft", "known_error": "In our tests of HSE06 on 19 crystals without moments, the electronic permittivity was typically 2% from the measured one, and at worst 35% too low."}, "notes": ["The indices and the reflectance, at normal incidence, hold well below the gap and above the vibrations, and the polarisability is by Clausius and Mossotti's relation.", "The structure's stability wasn't tested in HSE06.", "The values leave out spin–orbit coupling.", "The remaining notes are on the crystal's structure and ground state.", "In an intermetallic compound, boride, carbide or silicide of a transition metal, the gap in r²SCAN can be too wide as well as too narrow."], "caution": "Some of these results are doubtful; see the notes after them.", "values": {"electronic_permittivity": 21.4, "refractive_index": 4.63, "principal_refractive_indices": [4.631, 4.631, 4.631], "birefringence": 0.0, "reflectance_below_the_gap": 0.416, "electronic_polarisability_Å3_per_formula_unit": 11.9, "electronic_permittivity_tensor": [[21.4, 0, 0], [0, 21.4, 0], [0, 0, 21.4]], "born_charges_e": [{"site": "Ti", "mean": 2.25}, {"site": "Ir", "mean": -7.15}, {"site": "Zn", "mean": 3.01}, {"site": "Al", "mean": 1.88}]}, "structure": {"cell": {"a": 6.117}, "sites": [["Ti", "4a", 0, 0, 0], ["Ir", "4c", 0.25, 0.25, 0.25], ["Zn", "4d", 0.75, 0.75, 0.75], ["Al", "4b", 0.5, 0.5, 0.5]], "relaxed_in": "r²SCAN", "starting_structure": "a calculated one from the Alexandria database"}, "ground_state": {"method": "r²SCAN", "program": "dft", "energy_above_hull_meV_per_atom": 0, "magnetic_order": "none"}, "notes_on_the_results": {"notes": ["Where the gap without exact exchange is narrow or closed, as it is here, HSE06's electronic permittivity can be far off."]}, "run_times": {"this_property": ["HSE06 single point (4 atoms, 5×5×5 k-mesh): 8 s on 16 vCPUs (AMD EPYC).", "HSE06 DFPT permittivity and Born charges with their ground state (4 atoms, 5×5×5 k-mesh, 6×6×6 k-mesh for the field's response in a reduced basis, 10×10×10 k-mesh for the sum of the electric susceptibility, 3×3×3 k-mesh for the exact exchange in that response): 73 s on 16 vCPUs (AMD EPYC).", "Together these used 22 vCPU-minutes."]}}